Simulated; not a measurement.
{"formula": "CuSO4·H2O", "space_group": "P-1", "property": "band gap", "method": {"name": "HSE06, without phonons or spin–orbit coupling", "program": "dft", "known_error": "In our tests on nine magnetic oxides of copper, HSE06's gap was always wider than the measured one, by 1.4 eV on average."}, "notes": ["Whether the gap is direct is judged in the zone of the magnetic cell, which is twice as large as the crystal's primitive cell and folds its bands.", "Excitations within a partly filled d shell can absorb light far below this gap.", "The remaining notes are on the crystal's structure and ground state.", "r²SCAN+rVV10 can choose the wrong magnetic order, or give one to a crystal that really has none."], "values": {"band_gap_eV": 4.24, "gap_type": "indirect", "least_direct_gap_eV": 4.27, "sizes_of_the_largest_moments_within_atomic_spheres_μB": {"Cu": 0.8}}, "structure": {"cell": {"a": 4.987, "b": 5.162, "c": 7.521, "alpha": 109.64, "beta": 107.27, "gamma": 91.56}, "sites": [["Cu", "1a", 0, 0, 0], ["Cu", "1f", 0.5, 0, 0.5], ["H", "2i", -0.0109, 0.7853, 0.3233], ["H", "2i", 0.1849, 0.6303, 0.2083], ["S", "2i", 0.387, 0.6784, 0.7597], ["O", "2i", 0.1445, 0.8187, 0.275], ["O", "2i", 0.2566, 0.7358, 0.9196], ["O", "2i", 0.2761, 0.4004, 0.6099], ["O", "2i", 0.2992, 0.3137, 0.1498], ["O", "2i", 0.3346, 0.8997, 0.6746]], "relaxed_in": "r²SCAN+rVV10", "starting_structure": "a calculated one from the Alexandria database"}, "ground_state": {"method": "r²SCAN+rVV10", "program": "dft", "energy_above_hull_meV_per_atom": 0, "band_gap_eV": 1.53, "magnetic_order": "antiferromagnetic"}, "run_times": {"this_property": ["HSE06 single point with band energies (36 atoms, 24 k-points, bands at 6 k-points, spin-polarised): 85 s on 16 vCPUs (Intel Xeon)."]}}